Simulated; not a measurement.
{"formula": "Rb3LaP2S8", "space_group": "P2_1", "property": "electric field gradients and quadrupole couplings", "method": {"name": "r²SCAN+rVV10", "program": "dft", "known_error": "In our tests on 74 crystals, 83 quadrupole couplings of various elements lay typically 10% from the measured ones, and within 25% four times in five, though small ones can be far off."}, "notes": ["The gradients are for atoms at rest. Vzz is the tensor's principal value of largest size. A coupling is the size of eQVzz/h, for the isotope's tabulated quadrupole moment Q (Stone, IAEA, INDC(NDS)-0833, 2021). A site's number counts its element's sites in the structure's order.", "The remaining notes are on the crystal's structure and ground state.", "The gap in r²SCAN+rVV10 is typically 20 to 30% too narrow, by our tests."], "structure": {"cell": {"a": 9.835, "b": 6.749, "c": 11.393, "beta": 89.46}, "sites": [["Rb", "2a", 0.0991, -0.0016, 0.349], ["Rb", "2a", 0.1418, 0.5, 0.0911], ["Rb", "2a", 0.336, 0.4947, 0.5709], ["La", "2a", 0.3869, 0.9824, 0.8495], ["P", "2a", 0.1227, 0.9992, 0.6879], ["P", "2a", 0.4049, 0.0132, 0.1686], ["S", "2a", 0.0586, 0.5038, 0.3918], ["S", "2a", 0.1402, 0.7522, 0.7934], ["S", "2a", 0.1491, 0.243, 0.7939], ["S", "2a", 0.2326, 0.0017, 0.07], ["S", "2a", 0.2935, 0.9929, 0.5834], ["S", "2a", 0.3993, 0.2544, 0.2758], ["S", "2a", 0.4195, 0.7624, 0.2665], ["S", "2a", 0.4312, 0.5491, 0.9437]], "relaxed_in": "r²SCAN+rVV10", "starting_structure": "a guess, made by putting other elements into another crystal's structure, and relaxing or resizing it with learned potentials"}, "values": {"sites": {"Rb1": {"Vzz_1e21_V_per_m2": 1.64, "asymmetry": 0.58, "isotope": "87Rb", "quadrupole_coupling_size_MHz": 5.29, "highest_NQR_line_MHz": 2.79}, "Rb2": {"Vzz_1e21_V_per_m2": 2.18, "asymmetry": 0.13, "isotope": "87Rb", "quadrupole_coupling_size_MHz": 7.04, "highest_NQR_line_MHz": 3.53}, "Rb3": {"Vzz_1e21_V_per_m2": -4.18, "asymmetry": 0.44, "isotope": "87Rb", "quadrupole_coupling_size_MHz": 13.5, "highest_NQR_line_MHz": 6.95}, "La": {"Vzz_1e21_V_per_m2": -8.7, "asymmetry": 0.78, "Vzz_axis": "at 38° to its shortest bond (to S)", "isotope": "139La", "quadrupole_coupling_size_MHz": 43.3, "highest_NQR_line_MHz": 8.68}, "P1": {"Vzz_1e21_V_per_m2": -1.37, "asymmetry": 0.22}, "P2": {"Vzz_1e21_V_per_m2": 1.13, "asymmetry": 0.14}, "S1": {"Vzz_1e21_V_per_m2": 19.0, "asymmetry": 0.08, "isotope": "33S", "quadrupole_coupling_size_MHz": 31.9, "highest_NQR_line_MHz": 16.0}, "S2": {"Vzz_1e21_V_per_m2": 17.3, "asymmetry": 0.22, "isotope": "33S", "quadrupole_coupling_size_MHz": 29.1, "highest_NQR_line_MHz": 14.7}, "S3": {"Vzz_1e21_V_per_m2": 17.4, "asymmetry": 0.27, "isotope": "33S", "quadrupole_coupling_size_MHz": 29.2, "highest_NQR_line_MHz": 14.8}, "S4": {"Vzz_1e21_V_per_m2": 18.1, "asymmetry": 0.16, "isotope": "33S", "quadrupole_coupling_size_MHz": 30.4, "highest_NQR_line_MHz": 15.3}, "S5": {"Vzz_1e21_V_per_m2": 18.1, "asymmetry": 0.37, "isotope": "33S", "quadrupole_coupling_size_MHz": 30.4, "highest_NQR_line_MHz": 15.5}, "S6": {"Vzz_1e21_V_per_m2": 17.8, "asymmetry": 0.09, "isotope": "33S", "quadrupole_coupling_size_MHz": 29.9, "highest_NQR_line_MHz": 15.0}, "S7": {"Vzz_1e21_V_per_m2": 18.4, "asymmetry": 0.17, "isotope": "33S", "quadrupole_coupling_size_MHz": 30.9, "highest_NQR_line_MHz": 15.5}, "S8": {"Vzz_1e21_V_per_m2": 16.7, "asymmetry": 0.15, "isotope": "33S", "quadrupole_coupling_size_MHz": 28.0, "highest_NQR_line_MHz": 14.1}}}, "ground_state": {"method": "r²SCAN+rVV10", "program": "dft", "energy_above_hull_meV_per_atom": 0, "magnetic_order": "none"}, "run_times": {"this_property": ["r²SCAN+rVV10 single point with electric field gradients (28 atoms, 48 k-points): 35 s on 16 vCPUs (Intel Xeon)."]}}